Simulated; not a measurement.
{"formula": "Ca2SiS4", "space_group": "Pnma", "property": "Seebeck coefficient against doping and temperature", "of": {"carriers": "holes"}, "method": {"name": "Boltzmann equation at a constant relaxation time, on HSE06's bands with spin–orbit coupling, as our own script fitted them to its levels and r²SCAN's", "program": "The DFT code and BoltzTraP2 26.3.1", "known_error": "In our only tests with gaps over 1 eV in r²SCAN, on three oxides and TiCoSb, whose gaps reach 2.2 eV, it fell short of all 14 measured coefficients, typically by a third. Our checks add no k-points between the lines that a note describes, so a value can occasionally be off by several times what they show, above all where many bands cross near an edge, as in a supercell."}, "notes": ["Each mass is that of one parabolic band with as many holes and the same conductivity or Seebeck coefficient.", "While one sign of carrier conducts, the coefficient depends on how the relaxation time changes with energy, and not on its length. The second set of values has scattering in proportion to the density of states, which in doped crystals missed measurements by more, nearly always falling short, and sometimes had the wrong sign.", "The highest power factor is sought among the dopings of 10¹⁷ to 10²¹ per cm³ that give the coefficient the carriers' own sign, and leave the Fermi level within 0.5 eV of the gap.", "Doping only moves the Fermi level in the static crystal's bands, which is crude at 10²¹ per cm³. Phonon drag and polarons are left out, and whether the crystal can be so doped or so heated isn't calculated.", "The remaining notes are on the crystal's structure and ground state.", "The gap in r²SCAN is typically 20 to 30% too narrow, by our tests."], "caution": "Some of these results are doubtful; see the notes after them.", "values": {"net_doping_per_cm3": [1e+18, 1e+19, 1e+20, 1e+21], "seebeck_coefficient_microvolt_per_K": {"300 K": [607, 409, 212, 49], "600 K": [680, 482, 285, 110], "900 K": [738, 539, 342, 159]}, "seebeck_coefficient_with_scattering_by_density_of_states_microvolt_per_K": {"300 K": [588, 390, 193, 7], "600 K": [643, 444, 246, 48], "900 K": [685, 487, 289, 93]}, "seebeck_coefficient_by_axis_microvolt_per_K": {"a": {"300 K": [582, 384, 190, 180], "600 K": [781, 584, 395, null], "900 K": [null, null, null, null]}, "b": {"300 K": [612, 413, 217, 54], "600 K": [682, 484, 287, 104], "900 K": [729, 530, 333, 142]}, "c": {"300 K": [602, 404, 206, 34], "600 K": [670, 472, 274, 100], "900 K": [735, 537, 340, 163]}}, "conductivity_over_relaxation_time_1e18_per_ohm_m_s": {"300 K": [0.017, 0.17, 1.6, 12], "600 K": [0.013, 0.13, 1.2, 9.3], "900 K": [0.009, 0.089, 0.87, 7.0]}, "conductivity_over_relaxation_time_by_axis_1e18_per_ohm_m_s": {"a": {"300 K": [0.0012, 0.011, 0.1, 0.73], "600 K": [0.0011, 0.011, 0.11, null], "900 K": [null, null, null, null]}, "b": {"300 K": [0.028, 0.28, 2.7, 21], "600 K": [0.022, 0.22, 2.1, 16], "900 K": [0.015, 0.15, 1.5, 12]}, "c": {"300 K": [0.021, 0.21, 2.1, 13], "600 K": [0.015, 0.15, 1.5, 10], "900 K": [0.01, 0.1, 1.0, 7.8]}}, "fermi_level_below_the_valence_band_top_eV": {"300 K": [-0.13, -0.07, 0.0, 0.13], "600 K": [-0.31, -0.19, -0.06, 0.1], "900 K": [-0.52, -0.34, -0.16, 0.05]}, "conductivity_mass_in_electron_masses": {"300 K": [1.7, 1.7, 1.7, 2.4], "600 K": [2.2, 2.2, 2.3, 3.0], "900 K": [3.1, 3.2, 3.2, 4.0]}, "seebeck_mass_in_electron_masses": {"300 K": [2.4, 2.4, 2.3, 1.6], "600 K": [2.1, 2.1, 2.1, 2.0], "900 K": [2.2, 2.2, 2.2, 2.2]}, "highest_power_factor_over_relaxation_time_1e10_W_per_m_K2_s": {"300 K": 7.7, "600 K": 13, "900 K": 18}, "doping_at_that_power_factor_per_cm3": {"300 K": 2e+20, "600 K": 4e+20, "900 K": 8e+20}, "seebeck_coefficient_at_that_power_factor_microvolt_per_K": {"300 K": 174, "600 K": 176, "900 K": 179}, "gap_of_these_bands_eV": 4.25}, "structure": {"cell": {"a": 13.585, "b": 8.19, "c": 6.218}, "sites": [["Ca", "4a", 0, 0, 0], ["Ca", "4c", 0.227, 0.25, 0.4828], ["Si", "4c", 0.4067, 0.25, 0.9055], ["S", "4c", 0.0532, 0.25, 0.7223], ["S", "4c", 0.4074, 0.25, 0.2455], ["S", "8d", 0.167, 0.5438, 0.2688]], "relaxed_in": "r²SCAN", "starting_structure": "a calculated one from the Materials Project"}, "ground_state": {"method": "r²SCAN", "program": "dft", "energy_above_hull_meV_per_atom": 0, "magnetic_order": "none"}, "notes_on_the_results": {"notes": ["The bands are r²SCAN's, corrected by a fit to HSE06's own levels at 35 k-points. Near the edges the fit misses a point that is left out of it by about 3 meV, on average.", "The bands have a gap of 4.25 eV, against a gap of 3.54 eV in r²SCAN with spin–orbit coupling.", "The sums count the calculated bands' states within 1.2 eV of the band edges, with BoltzTraP2's limit on the Fermi function's argument (fd._FD_XMAX) set to 60. For the second set, our script finds the mean squared velocity at each energy in bins of 0.005 meV, on up to eight randomly shifted k-meshes.", "BoltzTraP2 interpolated the bands from 333 k-points that symmetry leaves distinct, and misses further points near the edges by about 1 meV. The crystal's lattice planes lie up to 13.6 Å apart, so each k-point near a band edge was put on a line of 16 across the zone, at right angles to those planes. As a check, the sums were repeated with lines of half as many, and with a Fourier series that is smoother from one line to the next, each time with other random shifts. That changes the given tables of Seebeck coefficients and conductivities by 5% or less, with a coefficient's size taken as at least 86 μV/K and at most 500. Any that it changes by over 5%, or doesn't give, is null, as is an axis's coefficient wherever its conductivity is. So is any mass or power factor that rests on one, or itself changes by over 10%, or whose best doping isn't settled.", "The values without an axis are for grains of all orientations side by side. It can conduct under 5% as well along a as it does at best, so the coefficient there is of little use.", "The remaining notes are on the crystal's structure and ground state.", "Learned potentials relaxed some other structures of this formula and put them higher, and DFT didn't calculate them, so one may still be lower."]}, "run_times": {"this_property": ["r²SCAN+SOC single point with band energies, 4 runs (28 atoms, 18 k-points): from 20 s (bands at 5 k-points) to 2.1 min (bands at 50 k-points) on 16 vCPUs (AMD EPYC), summing to 4.0 min.", "Gaussian-process model of a hybrid's correction to the bands, 3 runs: 1 to 2 s each on 4 vCPUs (AMD EPYC), summing to 5 s.", "HSE06+SOC single point with band energies, 4 runs (28 atoms, 8 k-points, light settings): from 1.8 min (bands at 6 k-points) to 2.9 min (bands at 9 k-points) on 32 vCPUs (AMD EPYC), summing to 9.1 min.", "r²SCAN+SOC single point with band energies, 4 runs (28 atoms, 18 k-points): from 98 s to 4.6 min (both of those: bands at 63 k-points) on 16 vCPUs (Intel Xeon), summing to 12 min.", "BoltzTraP2, band interpolation and Boltzmann transport, 3 runs (28 atoms, 28 bands): from 22 s (179 irreducible k-points) to 25 s (333 irreducible k-points) on 4 vCPUs (AMD EPYC), summing to 69 s.", "Together these used 9.2 vCPU-hours."]}}